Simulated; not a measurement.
{"formula": "Y2Mo3Ge4", "space_group": "Pnma", "property": "core-level shift in X-ray photoemission", "of": {"line": "Y 3d", "reference": "yttrium, in space group 194"}, "method": {"name": "r²SCAN without spin–orbit coupling, with a core electron lifted to the Fermi level on one atom in a supercell of 72 atoms, and the valence electrons relaxed (ΔSCF). Our own script subtracts the reference crystal's result", "program": "VASP 6.6.1", "known_error": "In our tests on 43 lines of metals it missed the measured shifts by 0.3 eV on average, and Pd's and Pt's in intermetallics were about 0.6 too high."}, "notes": ["A positive shift is a higher binding energy than the reference's. The initial-state part is from the level's depth in the ground state, and the screening part is positive where the hole is screened less well than in the reference. Satellites, vibrations and surfaces are left out.", "The level's depth is from the crystal's own cell, and the screening part from two runs of the supercell with the same settings, with the hole and without. There the hole's atom is a species of its own, and the others may have softer PAW files.", "The reference was calculated at its measured structure."], "caution": "The crystal's structure or ground state is in some doubt; see the notes after the results.", "values": {"binding_energy_from_the_fermi_level_eV": 155.75, "binding_energy_shift_eV": -0.05, "initial_state_part_eV": -0.44, "screening_part_eV": 0.39, "counted_from": "the Fermi level", "reference_counted_from": "the Fermi level"}, "structure": {"cell": {"a": 6.896, "b": 13.11, "c": 7.056}, "sites": [["Y", "8d", 0.0087, 0.0927, 0.1698], ["Mo", "4c", 0.1667, 0.25, 0.5056], ["Mo", "8d", 0.1686, 0.6268, 0.3418], ["Ge", "4c", 0.0317, 0.25, 0.8656], ["Ge", "4c", 0.3109, 0.25, 0.1399], ["Ge", "8d", 0.1681, 0.0481, 0.5467]], "relaxed_in": "r²SCAN", "starting_structure": "a calculated one from the Materials Cloud three-dimensional crystals database, as copied in the data set Massive Atomic Diversity"}, "ground_state": {"method": "r²SCAN", "program": "our DFT code", "energy_above_hull_meV_per_atom": 0, "magnetic_order": "none"}, "notes_on_the_results": {"notes": ["The remaining notes are on the crystal's structure and ground state.", "Learned potentials relaxed some other structures of this formula and put them higher, and DFT didn't calculate them, so one may still be lower."]}, "run_times": {"this_property": ["VASP, r²SCAN ground state with its core levels, 2 runs: 54 s (2 atoms, 3,888 k-points) and 32 min (36 atoms, 144 k-points) on 16 vCPUs (Intel Xeon).", "VASP, r²SCAN ΔSCF core-level binding energy from a ground state and a core-hole run, 2 runs: 9.4 min (36 atoms, 3×3×3 k-mesh) and 75 min (72 atoms, 32 k-points) on 16 vCPUs (AMD EPYC).", "Together these used 31 vCPU-hours.", "Its runs, timed or not, include those on its reference."]}}